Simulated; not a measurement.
{"title": "The resistivity that dilute Au adds to Ir", "method": "Plane-wave PAW DFT in our DFT code, at 570 eV with a Fermi–Dirac smearing of 0.1 eV. In a small cell of 64 sites, r²SCAN relaxed each defect from one or more shaken starts with no symmetry, and the lowest end was searched for lower electronic and magnetic states in each functional but LAK, which is run without spin, and only where r²SCAN finds no moment. A moment that gains under 0.01 eV is dropped. That form, and up to two within 0.2 eV of it, were then relaxed with their symmetry held in a large cell of 216 sites at the crystal's own lattice, which chose between them. The resistivity is that of a lone defect in the infinite metal, to all orders in the large cell's self-consistent potential (on 4×4×4 k-points), and is averaged over its equivalent sites and orientations. One at.% is one defect for each 100 of the crystal's atoms. PBEsol, RPBE and LAK take the same structure, scaled to their own volume of the crystal. It's the cold, dilute limit, with no phonons, clusters or Kondo effect, and with no spin–orbit coupling unless that is named.", "our tests": "In our r²SCAN tests on about ten symmetric defects in six good metals, a denser mesh or a smearing of 0.04 eV changed the resistivity by at most 2%, and a cell of half the size by at most 4% (or 5% for one very weak scatterer). On 28 impurities' places, about twice as many fresh starts of the same kinds found nothing lower by more than about 0.01 eV, but other kinds of start often did. The functionals' spread is no bound on the error. Where H, B, C, N, O, F, P, S, Cl or Ar stands for a host atom, it was also searched from farther off that site. That found a lower form or pair at about one site in five, as their records say. Other guests had that search only in a few roomy hosts. About 600 of the searched sites also had a wider search in VASP, which led to a still lower form or pair at about 4% of them, so some of the rest probably have one too.", "lab check": "This method passed its lab check on elemental metals. The main method differed from the measured residual resistivities of 67 solutes and vacancies, in 12 elemental metals, by 30% on average, where our limit for passing is 35%. The 6 vacancies were off by a factor of 1.6 on average (5 too high), and the 12 solutes in cobalt by a factor of 1.6 on average (11 too low). The worst was a magnetic solute, too low by a factor of 4.9 in r²SCAN, but within a quarter in three other functionals. The main method differed from 6 less certain values, among them Ru's only two, by a factor of 2.3 on average. We found no measurement for Rh, Ir or a compound.", "host": {"formula": "Ir", "structure": "fcc", "space group": "Fm-3m (225)", "a, b and c in r²SCAN, Å": [3.846, 3.846, 3.846]}, "defects": [{"defect": "Au on the Ir site", "the added resistivity in the dilute limit, in µΩ·cm per at.%, as a mean over directions": {"r²SCAN": 2.46, "PBEsol": 2.36, "RPBE": 2.47, "LAK": 2.68}, "the methods' range, as % of their mean": 13, "that resistivity from the small cell, in r²SCAN": {"relaxed": 2.49, "with the host's atoms left on their sites": 2.14, "relaxed, with spin–orbit coupling": 2.88}, "the relaxed defect, in r²SCAN": {"nearest atoms' distances from it, Å (and those of their sites in the perfect crystal)": ["12 Ir at 2.76 (2.72)"], "largest move of a host atom, Å": 0.04, "swelling of the crystal at a fixed number of sites, Å³, from the stress": 3.1, "Bader charge, e": -0.12}, "search": {"starts": 1}, "doubts": ["Some of these results are doubtful; see the notes after them."], "notes_on_the_results": {"doubts": ["Its r²SCAN energy of formation is about 0.3 eV higher than in the small cell, and so may not have converged.", "Spin–orbit coupling, which these values lack, raises the small cell's by 16%."]}}], "series": ["The resistivity of Au in place of an atom in conductors for wiring", "The resistivity of foreign atoms on the Ir site of Ir"], "structures, in r²SCAN": {"crystal": {"primitive vectors, Å": [[0.0, 1.9228, 1.9228], [1.9228, 0.0, 1.9228], [1.9228, 1.9228, 0.0]], "atoms, Å": ["Ir 0 0 0"], "supercell, in primitive vectors": [[6, 0, 0], [0, 6, 0], [0, 0, 6]]}, "Au on the Ir site": {"place in the crystal, Å": [0.0, 0.0, 0.0], "nearest atoms, from there": ["Au 0 0 0", "Ir 1.954 1.954 0", "Ir -1.954 -1.954 0", "Ir 1.954 0 1.954", "Ir 0 -1.954 1.954", "Ir -1.954 0 -1.954", "Ir 0 1.954 -1.954", "Ir 0 1.954 1.954", "Ir -1.954 0 1.954", "Ir -1.954 1.954 0", "Ir 0 -1.954 -1.954", "Ir 1.954 0 -1.954", "Ir 1.954 -1.954 0", "Ir 0 0 3.837", "Ir 0 3.837 0", "Ir -3.837 0 0", "Ir 3.837 0 0", "Ir 0 -3.837 0", "Ir 0 0 -3.837"]}}, "run_times": ["r²SCAN relaxation of the perfect crystal in our DFT code (1 atoms): 4 s on 8 vCPUs (AMD EPYC).", "r²SCAN relaxations from several starts, without symmetry, in our DFT code (64 atoms): 527 s on 16 vCPUs (AMD EPYC).", "r²SCAN search for lower electronic states in our DFT code (64 atoms): 857 s on 16 vCPUs (Intel Xeon).", "PBEsol stresses of the perfect crystal, for its volume, in our DFT code (1 atoms): 7 s on 8 vCPUs (AMD EPYC).", "PBEsol search for lower electronic states in our DFT code (64 atoms): 204 s on 16 vCPUs (AMD EPYC).", "RPBE stresses of the perfect crystal, for its volume, in our DFT code (1 atoms): 7 s on 8 vCPUs (AMD EPYC).", "RPBE search for lower electronic states in our DFT code (64 atoms): 172 s on 16 vCPUs (AMD EPYC).", "r²SCAN relaxation in our DFT code (216 atoms): 143 s on 16 vCPUs (AMD EPYC).", "r²SCAN residual resistivity in our DFT code, 3 runs (64 to 216 atoms): 38 to 657 s each on 16 vCPUs (AMD EPYC, AMD EPYC 9755, Intel Xeon 6975P-C).", "PBEsol residual resistivity in our DFT code (216 atoms): 604 s on 16 vCPUs (Intel Xeon 6975P-C).", "RPBE residual resistivity in our DFT code (216 atoms): 496 s on 16 vCPUs (Intel Xeon 6975P-C).", "LAK stresses of the perfect crystal, for its volume, in our DFT code (1 atoms): 8 s on 8 vCPUs (AMD EPYC).", "LAK residual resistivity in our DFT code (216 atoms): 690 s on 16 vCPUs (Intel Xeon).", "r²SCAN+SOC residual resistivity in our DFT code (64 atoms): 313 s on 16 vCPUs (AMD EPYC).", "r²SCAN single point on the perfect supercell in our DFT code, 2 runs (64 to 216 atoms): 8 to 52 s each on 16 vCPUs (AMD EPYC).", "PBEsol single point on the perfect supercell in our DFT code (216 atoms): 41 s on 16 vCPUs (AMD EPYC).", "RPBE single point on the perfect supercell in our DFT code (216 atoms): 55 s on 16 vCPUs (AMD EPYC).", "r²SCAN stresses of the perfect crystal, for its volume, in our DFT code (1 atoms): 6 s on 8 vCPUs (AMD EPYC)."]}